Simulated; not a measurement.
{"formula": "Ni2V4O9", "space_group": "Cc", "property": "refractive index and optical absorption", "method": {"name": "r²SCAN+U by independent particles, moved to HSE06's gap, without excitons, local fields, phonons or spin–orbit coupling", "program": "dft", "known_error": "We have no test on magnets, and in our tests on 54 other crystals with direct gaps over 1.2 eV, it missed the refractive index measured below the gap by 3% on average."}, "notes": ["HSE06 can hold up moments and open a false gap in a compound that is really a metal, as many with one d electron or a mixed valence are.", "The onsets share the error of HSE06's gap. In our tests on 44 magnetic insulators of 3d metals, HSE06 missed the measured gap, mostly an edge of absorption, by 0.7 eV on average, and was usually too wide.", "Coordinates of k are in the reciprocal axes of the conventional cell.", "The remaining notes are on the crystal's structure and ground state.", "In our tests on oxides, the gap in r²SCAN with a U missed measured ones by 0.5 eV on average, and was about as often too wide as too narrow.", "r²SCAN+U can choose the wrong magnetic order, or give one to a crystal that really has none."], "caution": "Some of these results are doubtful; see the notes after them.", "structure": {"cell": {"a": 9.607, "b": 4.997, "c": 12.372, "beta": 94.31}, "sites": [["Ni", "4a", 0, 0.0028, 0], ["Ni", "4a", 0.169, 0.503, 0.8275], ["V", "4a", 0.1046, 0.4938, 0.0916], ["V", "4a", 0.2715, 0.0031, 0.4302], ["V", "4a", 0.3359, -0.001, 0.6642], ["V", "4a", 0.4394, 0.5002, 0.7685], ["O", "4a", 0.0192, 0.336, 0.7273], ["O", "4a", 0.0845, 0.1292, 0.3529], ["O", "4a", 0.1436, 0.3206, 0.9722], ["O", "4a", 0.1897, 0.1653, 0.5664], ["O", "4a", 0.2552, 0.3584, 0.1887], ["O", "4a", 0.3102, 0.1914, 0.7981], ["O", "4a", 0.3555, 0.3313, 0.3942], ["O", "4a", 0.4206, 0.1416, 0.0284], ["O", "4a", 0.4731, 0.3005, 0.6389]], "relaxed_in": "r²SCAN+U (U = 2.4 eV on Ni and 1 eV on V)", "starting_structure": "a calculated one from the Materials Project"}, "values": {"refractive_index_at_long_wavelengths": 2.81, "electronic_permittivity": 7.89, "refractive_index_at_589_nm": 2.87, "refractive_index_at_589_nm_by_polarisation": {"at 6° from a": 2.72, "along b": 2.85, "nearly perpendicular to the ab plane": 3.05}, "birefringence_at_long_wavelengths": 0.054, "birefringence_at_589_nm": 0.322, "abbe_number": null, "onset_of_direct_absorption_at_1_per_μm_eV": 1.63, "onset_above_band_gap_eV": 0.01, "onset_of_direct_absorption_at_10_per_μm_eV": 1.68, "direct_absorption_at_589_nm_per_μm": 36, "efficiency_of_an_ideal_solar_cell_0.5_μm_thick_by_direct_absorption_percent": 29.7}, "ground_state": {"method": "r²SCAN+U", "program": "dft", "energy_above_hull_meV_per_atom": 29, "magnetic_order": "ferrimagnetic", "kind_of_order_is_decided_in_this_method": false}, "notes_on_the_results": {"notes": ["Every transition is moved up by 1.17 eV, which makes the least direct gap 1.63 eV, as in HSE06. That is also its band gap, to within 0.02 eV.", "The transition across r²SCAN+U's least direct gap, at a point near k = (0.74, 0.13, −0.2), is weak: its Kane energy 2|p|²/m is 0.02 eV, as a mean over polarisations. No transition at that point up to 3.0 eV higher has a mean Kane energy of 1 eV. But absorption is strong just above that gap, so the transition across the least direct gap doesn't describe the edge.", "The polarisations' onsets lie close together: their spread, from where one reaches 1 per μm to where all do, is 0.01 eV.", "Up to 9 eV, the mean ε₂, smoothed, has peaks of 10 at 2.0 eV and 6.5 at 7.5 eV.", "Light of 589 nm lies above the direct gap, so the index there is the real part of a complex one, which we haven't tested and which can change fast with the wavelength. The mean index doesn't rise from 656 nm to 486, where it is 3.49 and 1.76, so it has no Abbe number.", "Sunlight (AM1.5G) offers 25.1 mA/cm² above the band gap of 1.61 eV, of which a film 500 nm thick on a mirror, with no reflection at its front, absorbs 24.6. With only the radiative loss of a perfect absorber with that gap, a film's efficiency would be 29.7%. That is as uncertain as the absorption near the edge.", "The shift exceeds the gap that it corrects, so the strength of the absorption near the edge is uncertain. Where that absorption is strong, the index is uncertain too, even at long wavelengths. In a magnet one shift for all transitions is crude, and those within an ion's own shell, which colour many such crystals, are missing.", "The remaining notes are on the crystal's structure and ground state.", "The magnetic order is undecided, since the lowest states are too close to rank with confidence."]}, "run_times": {"this_property": ["HSE06 single point with band energies (30 atoms, 30 k-points, bands at 9 k-points, spin-polarised): 3.6 min on 16 vCPUs (AMD EPYC).", "r²SCAN+U single point with independent-particle optics, 2 runs (30 atoms, 128 k-points, spin-polarised): 3.1 min (1 k-point for the optics, 94 empty bands) and 30 min (133 empty bands) on 16 vCPUs (AMD EPYC).", "Together these used 9.8 vCPU-hours."]}}